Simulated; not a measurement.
{"formula": "Li4RhH5", "space_group": "I4/mmm", "property": "optical response and colour of a metal", "method": {"name": "r²SCAN", "program": "dft", "known_error": "In our tests on 21 metals, its reflectance near 633 nm missed the measured one by 4 percentage points in the median, but by 19 to 28 in copper, TiN and AuAl₂, and in an earlier test by 38 in VN."}, "notes": ["The spectrum is that of independent particles, without local fields or spin–orbit coupling. The free electrons' damping isn't calculated, but taken as 0.1 eV. The transitions between bands are smeared by 0.1 eV, and their lifetimes, which would smooth peaks and dips, are left out.", "A reflectance is a flat surface's at normal incidence, and the colour is that of its mirror reflection in daylight. They and ε are means over polarisations. The film is free-standing and has that mean ε, and the sunlight is AM1.5G. The sphere is far smaller than the wavelength, and a value for a range is a mean over photon energy. The dip is the lowest clear local minimum from 390 to 750 nm, and its place is only rough.", "The lowest plasmon is taken as the first energy at which ε₁ rises through zero with an ε₂ under 2, or under 5 if that zero is sharp. The strongest peak of energy loss can lie far higher.", "The remaining notes are on the crystal's structure and ground state.", "Another structure of this formula, one from Alexandria in space group I4/m, lies 56 meV per atom below the crystal.", "A real form can lie above another if it is made at high pressure or temperature. DFT can also misrank two forms, as r²SCAN puts rutile above anatase, and hcp Co above bcc."], "values": {"unscreened_plasma_energy_of_free_electrons_eV": 4.28, "least_unscreened_plasma_energy_over_polarisations_eV": 3.95, "polarisation_of_plasmon_and_onset": "along c", "lowest_plasmon_eV": 2.59, "interband_onset_eV": null, "width_of_clear_window_above_plasmon_eV": 0.0, "reflectance_percent": {"450 nm": 11, "550 nm": 25, "633 nm": 37, "650 nm": 41}, "permittivity_at_633_nm": {"ε1": -1.5, "ε2": 2.2}, "dip_in_reflectance": {"wavelength_nm": 460, "reflectance_percent": 10}, "interband_ε2": {"0.5 eV": 8.5, "0.75 eV": 11, "1 eV": 8.0, "1.25 eV": 4.9, "1.5 eV": 3.9, "2 eV": 2.0, "3 eV": 3.1, "5 eV": 2.1}, "plasmonic_quality_−ε1/ε2_at_633_nm": 0.68, "colour_CIELAB": {"L*": 58, "a*": 10, "b*": 26, "C*": 28}, "sunlight_absorbed_by_an_opaque_piece_percent": 52, "daylight_through_a_10_nm_film_percent": 80, "width_of_hyperbolic_range_eV": 0.0, "absorption_of_a_small_sphere_in_water_um2_per_um3": {"400 to 700 nm": 30, "700 to 1350 nm": 22}, "mean_interband_ε2_from_800_to_2500_nm": 7.3}, "structure": {"cell": {"a": 6.497, "c": 3.911}, "sites": [["Li", "8i", 0.2894, 0, 0], ["Rh", "2b", 0, 0, 0.5], ["H", "2a", 0, 0, 0], ["H", "8j", 0.2311, 0.5, 0]], "relaxed_in": "r²SCAN", "starting_structure": "a calculated one from the Materials Project"}, "ground_state": {"method": "r²SCAN", "program": "dft", "energy_above_hull_meV_per_atom": 79, "magnetic_order": "none"}, "notes_on_the_results": {"notes": ["The free electrons' plasma energy is 4.28 eV (4.0 across c and 4.9 along c). The plasmon is given for light polarised along c, where the crystal conducts best. With the transitions between bands, the lowest plasmon lies at 2.59 eV, where that polarisation's ε₁ rises through zero and ε₂, with the free electrons' part, is 1.8. By axis, the lowest plasmons are: none under 8 eV (a zero at 1.95 eV is too damped) across c and 2.59 eV along c.", "Up to 8 eV, the mean ε₂ of the transitions between bands has local peaks of 11 at 0.7 eV, 3.0 at 3.0 eV, 3.0 at 4.8 eV and 5.6 at 5.6 eV. For light polarised along c, the ε₂ of the transitions between bands is already over 1 at 0.3 eV, the lowest energy that is looked at, so no onset is given. It is over 1 at the plasmon, so no clear window, in which it would stay under 1, opens there.", "At 633 nm, by axis, ε is 0.05 + 2.1i across c and −4.6 + 2.5i along c. Depending on the polarisation, it reflects 20% across c and 70% along c, a contrast of 50 points.", "Between 0.5 and 5 eV, a small sphere of it in water absorbs with its most prominent peak at 2.12 eV, where its cross-section for each volume is 47 μm² per μm³ and ε is −3.2 + 2.4i for the polarisation that absorbs most. The sphere's plasmon needs ε₁ near −3.5 and a small ε₂.", "From 3.00 eV to 3.78 eV, ε₁ is negative for one polarisation and positive for another, and that is the widest of several such stretches. But to count as hyperbolic it has to be larger in size than ε₂ in both, and no such range is 0.05 eV wide. Within that stretch it comes nearest at 3.56 eV, where ε is 3.0 + 2.3i across c and −0.73 + 2.5i along c.", "The remaining notes are on the crystal's structure and ground state.", "The crystal's relaxation began in space group Cmcm with 20 atoms in the primitive cell, and ended within 0.03 Å of the higher symmetry of space group I4/mmm."]}, "run_times": {"this_property": ["r²SCAN single point with independent-particle optics (10 atoms, 768 k-points, 36 empty bands): 5.2 min on 4 vCPUs (AMD EPYC)."]}}